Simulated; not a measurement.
{"formula": "Rb2GeBr2F4", "space_group": "I4/mmm", "property": "band gap", "method": {"name": "HSE06, without phonons or spin–orbit coupling, but for the values that name the coupling", "program": "dft"}, "notes": ["The change that spin–orbit coupling makes to the gap is from HSE06 made self-consistent with it.", "Coordinates of k are in the reciprocal axes of the conventional cell."], "structure": {"cell": {"a": 7.005, "c": 8.838}, "sites": [["Rb", "4d", 0, 0.5, 0.25], ["Ge", "2a", 0, 0, 0], ["Br", "4e", 0, 0, 0.2809], ["F", "8i", 0.257, 0, 0]], "relaxed_in": "r²SCAN+rVV10", "starting_structure": "a calculated one, made by putting other elements into a structure from the Materials Project or the Crystallography Open Database and relaxing it with the learned potential PET-OMat"}, "values": {"band_gap_eV": 5.3, "gap_type": "indirect", "valence_top_at": "zone-boundary point k = (0, 0, 1)", "conduction_bottom_at": "Γ", "least_direct_gap_eV": 5.43, "least_direct_gap_at": "Γ", "band_gap_with_spin_orbit_eV": 5.13, "least_direct_gap_with_spin_orbit_eV": 5.28}, "ground_state": {"method": "r²SCAN+rVV10", "program": "dft", "energy_above_hull_meV_per_atom": 41, "band_gap_eV": 4.41, "magnetic_order": "none"}, "notes_on_the_results": {"on_the_method": {"known_error": "In our tests on ten ionic halides to which it gave 4 to 6 eV, HSE06 was 1.1 to 2.6 eV narrower than the measured band gap."}}, "run_times": {"this_property": ["HSE06 single point with band energies (9 atoms, 3×3×3 k-mesh, bands at 4 k-points): 11 s on 16 vCPUs (Intel Xeon).", "r²SCAN+SOC single point with band energies (9 atoms, 3×3×3 k-mesh, with a search for the band edges over many further k-points): 6 s on 16 vCPUs (Intel Xeon).", "HSE06+SOC single point with band energies (9 atoms, 3×3×3 k-mesh, bands at 1 k-point): 44 s on 16 vCPUs (Intel Xeon).", "r²SCAN single point, 2 runs (9 atoms): 6 s (75 k-points) and 13 s (192 k-points) on 4 vCPUs (Intel Xeon).", "r²SCAN single point with band energies, 3 runs (9 atoms, 75 k-points): from 7 s (bands at 13 k-points) to 11 s (bands at 15 k-points) on 4 vCPUs (Intel Xeon), summing to 28 s.", "Together these used 19 vCPU-minutes."]}}